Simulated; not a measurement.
{"material": "amorphous Lu₀.₇Zr₀.₃O₁.₆₅ on 4H-SiC", "family": "amorphous insulators on GaN and silicon carbide", "design": {"channel": "4H-SiC", "host": "Lu", "guest": "Zr", "share": 0.3, "nitrogen": 0}, "what": "one cell of amorphous Lu₀.₇Zr₀.₃O₁.₆₅", "formula": "Lu26Zr11O61", "method": "Quenched from the melt with the learned potential PET-MAD, which also gave the vibrations, and relaxed with its cell in r²SCAN (our DFT code). The gap with vibrations is from one snapshot, so its difference from the gap at rest is noisy. A gap is at Γ. It passes over one filled level for every 20 anions, and up to as many empty ones that are spread over fewer than ten atoms. The optical permittivity is from r²SCAN in VASP.", "check_against_measurements": {"summary": "Barriers for holes were compared with 18 photoemission values from three groups, mostly of simple oxides on GaN. A change of insulator within one group's values was 0.63 eV off, against 1.03 eV for predicting no change, but among the metal oxides alone it was hardly better than predicting no change. Barriers for electrons failed the same check (1.6 eV off, no better than no change), and oxynitrides, the interface's own dipole and the other properties are unchecked.", "properties": {"barrier for holes": {"bar": "missed, with an error in a change of 0.63 eV, where 0.5 was allowed and predicting no change gives 1.03", "least_change_taken_as_resolved": "0.65 eV"}}, "failed": {"barrier for electrons": "an error in a change of 1.63 eV, against a bar of 0.50 and 1.60 for predicting no change"}}, "known_limit": "Against 12 measured cases on GaN and SiC, ten of this method's conduction edges were within about 0.8 eV, as often high as low. MgO's was about 3 eV too low, and that of an oxide of Al and Ti 1.5 eV too high. So a change in the barrier for electrons between insulators was no better than predicting none.", "caveats": ["By our own rule, a cell is partly crystallised if its cations' strongest Bragg peak is over half a perfect crystal's. Glassy ones have 0.15 to 0.4 of it, and some lie between.", "The hybrid's gaps of these glasses can miss those of real films by about 2 eV either way. Silica's is 9.9 eV against a measured 8.9 (Afanas'ev and Stesmans, 2000), and MgO's barriers on GaN are 2.3 eV for holes and 0.1 for electrons, against a measured 1.2 and 2.8 (Supardan and colleagues, 2019)."], "quench_ps": 14.7, "partly_crystallised": false, "density_g_cm3": 7.875, "optical_permittivity_zz": 3.845, "gap_ev": {"r2scan": 4.189, "hse06": 5.339, "dielectric_dependent_pbe0": 6.175, "dielectric_dependent_pbe0_with_vibrations": 6.069}, "cations": {"Lu": {"anions_around": 6.038, "median_bond_angstrom": 2.22}, "Zr": {"anions_around": 6.0, "median_bond_angstrom": 2.119}}, "largest_force_left_ev_angstrom": 0.029, "structure_from_learned_potential": {"lattice_angstrom": [[11.114, 0.0, 0.0], [0.0, 11.114, 0.0], [0.0, 0.0, 11.114]], "sites_fractional": [["O", 0.3211, 0.7779, 0.8863], ["Lu", 0.8933, 0.6492, 0.4018], ["Lu", 0.5332, 0.281, 0.1456], ["Lu", 0.9084, 0.9391, 0.2144], ["O", 0.2983, 0.3998, 0.6896], ["O", 0.9628, 0.5454, 0.2462], ["Zr", 0.9908, 0.0374, 0.6899], ["Lu", 0.0375, 0.2103, 0.1444], ["Lu", 0.3417, 0.6116, 0.2516], ["Zr", 0.5721, 0.2478, 0.5772], ["O", 0.982, 0.1267, 0.8461], ["O", 0.1504, 0.4706, 0.9192], ["Lu", 0.3055, 0.0606, 0.5963], ["Lu", 0.5031, 0.7224, 0.9327], ["O", 0.6428, 0.1269, 0.2219], ["O", 0.1647, 0.2856, 0.4697], ["O", 0.9607, 0.5998, 0.0174], ["O", 0.7126, 0.0679, 0.9298], ["Lu", 0.0616, 0.984, 0.9664], ["O", 0.9809, 0.4955, 0.4972], ["Lu", 0.1682, 0.492, 0.5843], ["Lu", 0.7574, 0.9378, 0.5049], ["O", 0.1873, 0.5477, 0.1495], ["O", 0.7949, 0.2971, 0.7909], ["O", 0.6132, 0.88, 0.3869], ["Zr", 0.0627, 0.6849, 0.1556], ["O", 0.4747, 0.9264, 0.2063], ["O", 0.9491, 0.2726, 0.3115], ["O", 0.3449, 0.664, 0.6094], ["Lu", 0.7502, 0.7048, 0.69], ["O", 0.4812, 0.3975, 0.4887], ["O", 0.6807, 0.7866, 0.8608], ["Zr", 0.9995, 0.5593, 0.8334], ["O", 0.6478, 0.1122, 0.4693], ["O", 0.6802, 0.3765, 0.2519], ["O", 0.8257, 0.519, 0.7478], ["Lu", 0.6203, 0.5034, 0.4078], ["O", 0.3632, 0.9125, 0.6917], ["O", 0.8412, 0.7683, 0.5335], ["O", 0.7244, 0.3419, 0.5024], ["Zr", 0.1972, 0.3198, 0.8214], ["Lu", 0.4836, 0.2332, 0.8595], ["O", 0.7246, 0.5661, 0.9964], ["O", 0.9139, 0.7223, 0.8159], ["O", 0.2436, 0.5085, 0.3987], ["Lu", 0.7657, 0.2178, 0.3462], ["O", 0.8269, 0.9702, 0.6888], ["O", 0.9414, 0.1782, 0.5843], ["Lu", 0.6459, 0.9658, 0.7787], ["O", 0.4917, 0.6626, 0.366], ["O", 0.3587, 0.3603, 0.9295], ["Zr", 0.2482, 0.3956, 0.0715], ["O", 0.7311, 0.854, 0.1369], ["O", 0.1265, 0.933, 0.794], ["O", 0.4218, 0.1741, 0.4964], ["O", 0.4068, 0.1711, 0.2649], ["O", 0.4906, 0.6859, 0.121], ["O", 0.9776, 0.7767, 0.2924], ["Lu", 0.8237, 0.7417, 0.98], ["O", 0.9211, 0.0745, 0.0715], ["O", 0.6368, 0.3207, 0.9755], ["O", 0.8912, 0.3209, 0.0586], ["O", 0.4002, 0.4215, 0.1951], ["O", 0.301, 0.1429, 0.7888], ["Lu", 0.4598, 0.5141, 0.6582], ["Lu", 0.0759, 0.4222, 0.338], ["Lu", 0.047, 0.1346, 0.4236], ["Zr", 0.5061, 0.0491, 0.357], ["O", 0.991, 0.8337, 0.059], ["Lu", 0.2292, 0.771, 0.7242], ["Zr", 0.6815, 0.4513, 0.8537], ["O", 0.2237, 0.7682, 0.2175], ["Lu", 0.8126, 0.4761, 0.1408], ["O", 0.6205, 0.8528, 0.6265], ["Lu", 0.5973, 0.0072, 0.0734], ["O", 0.0979, 0.0444, 0.2504], ["Lu", 0.3332, 0.3175, 0.3754], ["O", 0.619, 0.6033, 0.5732], ["O", 0.5472, 0.5746, 0.8201], ["Lu", 0.2723, 0.9494, 0.2207], ["O", 0.37, 0.9445, 0.4325], ["O", 0.8677, 0.0384, 0.3738], ["O", 0.184, 0.3101, 0.2237], ["O", 0.1522, 0.2476, 0.9945], ["O", 0.4688, 0.1392, 0.0205], ["O", 0.5481, 0.1212, 0.7108], ["Zr", 0.3371, 0.9708, 0.8792], ["O", 0.2389, 0.9829, 0.0315], ["O", 0.5654, 0.3607, 0.7267], ["O", 0.122, 0.0162, 0.5583], ["Lu", 0.4746, 0.788, 0.5237], ["Zr", 0.6019, 0.7621, 0.244], ["Lu", 0.8844, 0.3597, 0.626], ["O", 0.052, 0.3899, 0.7245], ["O", 0.1088, 0.6265, 0.7077], ["O", 0.505, 0.924, 0.9178], ["O", 0.73, 0.6296, 0.2932], ["Zr", 0.8322, 0.1988, 0.9351]]}, "structure_after_r2scan": {"lattice_angstrom": [[11.05, 0.259, -0.068], [0.259, 11.084, 0.181], [-0.068, 0.181, 11.25]], "sites_fractional": [["O", 0.3205, 0.7791, 0.8648], ["Lu", 0.8931, 0.6459, 0.4021], ["Lu", 0.543, 0.287, 0.1477], ["Lu", 0.8913, 0.9358, 0.2109], ["O", 0.2978, 0.4074, 0.6828], ["O", 0.9738, 0.5361, 0.252], ["Zr", 0.9865, 0.0378, 0.6969], ["Lu", 0.0463, 0.2115, 0.1436], ["Lu", 0.3416, 0.6075, 0.2511], ["Zr", 0.5777, 0.2485, 0.5786], ["O", 0.9717, 0.1189, 0.8531], ["O", 0.1504, 0.4786, 0.9153], ["Lu", 0.2968, 0.0787, 0.5833], ["Lu", 0.4976, 0.7226, 0.9314], ["O", 0.6551, 0.1201, 0.2221], ["O", 0.1855, 0.2324, 0.4592], ["O", 0.9561, 0.5965, 0.0237], ["O", 0.7108, 0.0627, 0.931], ["Lu", 0.0591, 0.9778, 0.9742], ["O", 0.9831, 0.4907, 0.5037], ["Lu", 0.1715, 0.5195, 0.5863], ["Lu", 0.7593, 0.9316, 0.5075], ["O", 0.2025, 0.566, 0.1237], ["O", 0.8006, 0.2986, 0.7967], ["O", 0.6155, 0.8767, 0.3889], ["Zr", 0.06, 0.6794, 0.1585], ["O", 0.477, 0.929, 0.2082], ["O", 0.9541, 0.2566, 0.3148], ["O", 0.3314, 0.6674, 0.5956], ["Lu", 0.7427, 0.7019, 0.6917], ["O", 0.4826, 0.4001, 0.4889], ["O", 0.6706, 0.7834, 0.8603], ["Zr", 0.0006, 0.5658, 0.8333], ["O", 0.6552, 0.1122, 0.4713], ["O", 0.6854, 0.3766, 0.2551], ["O", 0.8248, 0.5212, 0.7514], ["Lu", 0.6223, 0.5035, 0.4122], ["O", 0.3608, 0.922, 0.6792], ["O", 0.8405, 0.7562, 0.5385], ["O", 0.7298, 0.3422, 0.5058], ["Zr", 0.2023, 0.3247, 0.8201], ["Lu", 0.4911, 0.2351, 0.8617], ["O", 0.7207, 0.5629, 0.9974], ["O", 0.9049, 0.727, 0.82], ["O", 0.2353, 0.4977, 0.3979], ["Lu", 0.7698, 0.2144, 0.3492], ["O", 0.8228, 0.9746, 0.6861], ["O", 0.9542, 0.1811, 0.5858], ["Lu", 0.6437, 0.9658, 0.7794], ["O", 0.4877, 0.6664, 0.3641], ["O", 0.3596, 0.3642, 0.9219], ["Zr", 0.2505, 0.4015, 0.0662], ["O", 0.7261, 0.8501, 0.1364], ["O", 0.1273, 0.9373, 0.804], ["O", 0.4336, 0.1742, 0.495], ["O", 0.4223, 0.1825, 0.2639], ["O", 0.4864, 0.692, 0.1215], ["O", 0.9705, 0.7734, 0.2927], ["Lu", 0.8157, 0.7391, 0.9826], ["O", 0.9228, 0.0773, 0.0787], ["O", 0.6443, 0.3158, 0.9741], ["O", 0.8899, 0.3199, 0.0623], ["O", 0.4024, 0.4238, 0.1917], ["O", 0.294, 0.1482, 0.781], ["Lu", 0.458, 0.5173, 0.6583], ["Lu", 0.0708, 0.3991, 0.3572], ["Lu", 0.0487, 0.1021, 0.4217], ["Zr", 0.5117, 0.0519, 0.3585], ["O", 0.9824, 0.8299, 0.0617], ["Lu", 0.2188, 0.7913, 0.7015], ["Zr", 0.6842, 0.4521, 0.8557], ["O", 0.2171, 0.7655, 0.2285], ["Lu", 0.8191, 0.4765, 0.1439], ["O", 0.6175, 0.8573, 0.6268], ["Lu", 0.5906, 0.0091, 0.0726], ["O", 0.1059, 0.0407, 0.248], ["Lu", 0.3385, 0.3156, 0.3739], ["O", 0.6108, 0.6084, 0.5719], ["O", 0.5436, 0.5766, 0.8176], ["Lu", 0.2753, 0.94, 0.2204], ["O", 0.3681, 0.9546, 0.4242], ["O", 0.8713, 0.0254, 0.3767], ["O", 0.1815, 0.3236, 0.2189], ["O", 0.1565, 0.2555, 0.9921], ["O", 0.4745, 0.1559, 0.0289], ["O", 0.549, 0.1267, 0.7128], ["Zr", 0.3246, 0.969, 0.8664], ["O", 0.2417, 0.9765, 0.0283], ["O", 0.571, 0.3627, 0.7269], ["O", 0.1188, 0.9872, 0.5703], ["Lu", 0.4732, 0.7922, 0.5224], ["Zr", 0.595, 0.7637, 0.2444], ["Lu", 0.888, 0.3603, 0.6343], ["O", 0.0551, 0.4019, 0.7252], ["O", 0.1025, 0.6447, 0.708], ["O", 0.4955, 0.9312, 0.9187], ["O", 0.7303, 0.6255, 0.2967], ["Zr", 0.8249, 0.1969, 0.9455]]}, "run_times": ["r²SCAN and HSE06 on the channel's crystal in our DFT code (8 atoms): 8 s on 16 vCPUs (Intel Xeon).", "melt, quench and vibrations of the glass with PET-MAD, 6 runs (98 atoms): 1,719 to 1,880 s each on 4 vCPUs (AMD EPYC).", "r²SCAN relaxation of the glass in our DFT code, 6 runs (98 atoms): 248 to 1,108 s each on 16 vCPUs (AMD EPYC, Intel Xeon).", "levels of the glass in our DFT code, once with HSE06 and twice with dielectric-dependent PBE0, 6 runs (98 atoms): 368 to 1,515 s each on 16 vCPUs (AMD EPYC, Intel Xeon).", "melt and quench of the insulator on the channel with PET-MAD, 10 runs (270 atoms): 746 to 1,588 s each on 16 vCPUs (AMD EPYC, Intel Xeon).", "r²SCAN relaxation of the stack in our DFT code, 10 runs (366 atoms): 353 to 1,297 s each on 16 vCPUs (Intel Xeon)."]}